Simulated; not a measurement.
{"formula": "W2O5", "space_group": "Cmmm", "property": "plasma frequency and Fermi velocity", "method": {"name": "r²SCAN+U (U = 3 eV on W)", "program": "The DFT code and BoltzTraP2 26.3.1", "known_error": "In our tests on 28 metals, its plasma frequencies missed the measured ones by 13% in the median and were mostly too high, most of all in the magnets Fe and FeSn, at 1.7 and 2.6 times the measured."}, "notes": ["BoltzTraP2 interpolated the bands from 961 irreducible k-points. The sums over the Fermi surface are at 300 K, without spin–orbit coupling. The plasma frequency is Drude's, unscreened. All electrons are taken to have one mean free path λ, which isn't calculated. Correlations that make electrons heavier are left out.", "These figures depend on the U, and this method can leave a real Mott insulator metallic.", "These are the figures of the magnetic order that is given, and can change much with that order.", "The remaining notes are on the crystal's structure and ground state.", "The magnetic orders were compared without spin–orbit coupling, which is strong on W, and can change which is lowest.", "r²SCAN+U can choose the wrong magnetic order, or give one to a crystal that really has none.", "A U can give moments to a compound with one d electron that really has none, as it does the metal SrVO₃, and VO₂, whose ions really pair."], "caution": "The crystal's structure or ground state is in some doubt; see the notes after the results.", "values": {"plasma_frequency_eV": 3.5, "rms_fermi_velocity_1e5_m_per_s": 7.48, "resistivity_times_mean_free_path_1e-16_ohm_m2": 32.0, "lowest_plasma_frequency_eV": 0.67, "highest_plasma_frequency_eV": 5.62, "resistivity_times_mean_free_path_along_best_axis_1e-16_ohm_m2": 13.0, "resistivity_times_mean_free_path_along_worst_axis_1e-16_ohm_m2": 646, "spin_polarisation_of_current_percent": 100}, "structure": {"cell": {"a": 3.909, "b": 12.609, "c": 3.798}, "sites": [["W", "4i", 0, 0.1484, 0], ["O", "2a", 0, 0, 0], ["O", "4i", 0, 0.3167, 0], ["O", "4j", 0, 0.1511, 0.5]], "relaxed_in": "r²SCAN+U (U = 3 eV on W)", "starting_structure": "a calculated one from the Materials Project"}, "ground_state": {"method": "r²SCAN+U", "program": "dft", "energy_above_hull_meV_per_atom": 59, "magnetic_order": "ferromagnetic", "kind_of_order_is_decided_in_this_method": false}, "notes_on_the_results": {"notes": ["The plasma frequency is 5.62 eV along c, 2.16 along a and 0.67 along b, with a root mean square of 3.50.", "The resistivity times λ is 13.0 × 10⁻¹⁶ Ω m² along c, 65.1 along a and 646 along b, with a harmonic mean of 32.0.", "The mean plasma frequency is 3.50 eV for the majority spin and 0.03 eV for the minority spin, which add in squares. In these sums the two spins have 0.11 and 0.00 states per eV and atom. With one relaxation time, the current's spin polarisation is 100%, in favour of the majority spin.", "The remaining notes are on the crystal's structure and ground state.", "The crystal's relaxation began in space group Pmmn with 14 atoms in the primitive cell, and ended within 0.03 Å of the higher symmetry of space group Cmmm.", "One compound that might be among its lowest competing phases, W₈O₂₁ (from the Materials Project, space group Pbam, with 116 atoms in its primitive cell), went uncalculated, so the energy above the hull may be too low.", "The magnetic order is undecided, since the lowest states are too close to rank with confidence.", "A U works against bonds between atoms of Mo or W, and favours moments in their place. In this crystal, atoms of Mo or W have moments, and their polyhedra share edges or faces. Not all such neighbours really bond. But if these do, their moments, their couplings and the gap may be false, and a form with shorter bonds may be more stable. An oxide may also seem much more stable than it is: of 36 with such moments, the U lowered the energy above the hull in 28, and by over 100 meV per atom in 11.", "The crystal comes out as a metal with its U, which suits insulators: a U favours moments, and an order of charges or orbitals that would open a gap can be missed."]}, "run_times": {"this_property": ["r²SCAN+U single point with band energies, 5 runs (7 atoms, 972 k-points, spin-polarised): from 9 s (bands at 320 k-points) to 34 s (bands at 369 k-points) on 16 vCPUs, summing to 1.7 min.", "BoltzTraP2, band interpolation and Boltzmann transport, 3 runs (7 atoms, 6 bands): from 15 s (149 irreducible k-points) to 20 s (961 irreducible k-points) on 4 vCPUs (AMD EPYC), summing to 51 s.", "Together these used 31 vCPU-minutes."]}}